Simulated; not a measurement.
{"formula": "Ba8Y4Cu12O27", "space_group": "C2/m", "property": "band gap", "method": {"name": "HSE06, without phonons or spin–orbit coupling", "program": "dft", "known_error": "In our tests HSE06 left no gap in two magnets that are measured to have one of about 1 eV or more."}, "notes": ["The calculation keeps the crystal's symmetry, so it could miss a gap that needs orbitals or charges to order, or atoms to pair.", "The remaining notes are on the crystal's structure and ground state.", "r²SCAN binds monovalent Cu in oxides too weakly against divalent Cu and the metal, by about 0.1 eV for each Cu atom in our test against measurement. So it makes Cu₂O unstable against CuO and Cu, though the real one is stable.", "Without a U, r²SCAN can turn an insulating oxide or halide with moments into a metal.", "r²SCAN can give a metal moments that are too large, or that the real one lacks, and can choose the wrong order."], "caution": "Some of these results are doubtful; see the notes after them.", "values": {"band_gap_eV": 0.0, "sizes_of_the_largest_moments_within_atomic_spheres_μB": {"Cu": 0.68}}, "structure": {"cell": {"a": 15.28, "b": 7.767, "c": 12.322, "beta": 108.05}, "sites": [["Ba", "4i", 0.079, 0, 0.3172], ["Ba", "4i", 0.1706, 0, 0.6823], ["Ba", "4i", 0.323, 0, 0.3101], ["Ba", "4i", 0.4177, 0, 0.6892], ["Y", "2a", 0, 0, 0], ["Y", "2b", 0, 0.5, 0], ["Y", "4i", 0.2496, 0, 0.9981], ["Cu", "4f", 0.25, 0.25, 0.5], ["Cu", "4h", 0, 0.2407, 0.5], ["Cu", "8j", 0.0897, 0.2507, 0.8588], ["Cu", "8j", 0.1604, 0.2498, 0.1417], ["O", "2c", 0, 0, 0.5], ["O", "4i", 0.0936, 0, 0.8755], ["O", "4i", 0.1553, 0, 0.1207], ["O", "4i", 0.2506, 0, 0.5007], ["O", "4i", 0.3443, 0, 0.8764], ["O", "4i", 0.4046, 0, 0.1195], ["O", "8j", 0.0302, 0.25, 0.1213], ["O", "8j", 0.0382, 0.2685, 0.6524], ["O", "8j", 0.2103, 0.2494, 0.3414], ["O", "8j", 0.2196, 0.2498, 0.8787]], "relaxed_in": "r²SCAN", "starting_structure": "a calculated one from the Materials Project"}, "ground_state": {"method": "r²SCAN", "program": "dft", "energy_above_hull_meV_per_atom": 9, "band_gap_eV": 0.0, "magnetic_order": "ferrimagnetic"}, "notes_on_the_results": {"notes": ["It isn't counted as a half-metal in HSE06: the minority spin has a gap of 0.28 eV, but the Fermi level lies at or beyond its lower edge.", "HSE06's run for the gap ends with other moments than the ground state's: the net moment per formula unit goes from 0.16 to 0.52 μB and the moment on one Cu goes from 0.07 to 0.49 μB."]}, "run_times": {"this_property": ["HSE06 single point with band energies (102 atoms, 4 k-points, bands at 2 k-points, spin-polarised): 9.8 min on 32 vCPUs (Intel Xeon).", "PBEsol+U single point (102 atoms, 2 k-points, spin-polarised): 2.6 min on 4 vCPUs (Intel Xeon).", "HSE06 single point (102 atoms, 4 k-points, spin-polarised): 5.8 min on 32 vCPUs (Intel Xeon).", "Together these used 8.5 vCPU-hours."]}}